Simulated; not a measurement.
{"material": "amorphous SiO₂/largely crystalline HfO₂ with an oxide layer of 50% La and 50% Na", "family": "dipole layers between amorphous silica and largely crystalline hafnia", "design": {"dopant": "Na", "codopant": "La", "share": 50}, "added_cations_1e14_per_cm2": {"La": 3.63, "Na": 3.63}, "method": "Learned potentials made this structure. NEP89 quenched the two films, and PET-MAD relaxed them, and then, with every mass set to 25 u, melted the middle of the stack at 5000 K, held it at 3200 K for 4.5 ps, cooled it to 1400 K in 9 ps and then to 100 K, and relaxed it. r²SCAN at 500 eV (PAW, Γ point, dipole correction) then relaxed it for up to 12 steps, towards 0.12 eV/Å. Atoms tagged 0 stayed where the potentials put them, and those tagged 2 moved as one body. The undoped stacks' and crystalline oxides' values were calculated beforehand in the DFT code, with the same PAW files. A threshold shift is the vacuum step of a blank, which is the same stack with a layer of HfO₂, less this stack's.", "check_against_measurements": "This method missed its check: for six elements, differences between mean shifts were 0.32 V off, where 0.25 was allowed and predicting no change gives 0.44. That supports a large change's direction, and not its size. The other quantities are unchecked. No measured shift was compared for Na.", "limits": "There is no silicon channel, gate metal or fixed charge, and the layer was put at the interface by hand. The potentials have no explicit long-range electrostatics. PET-MAD's energies favour large dipoles more than r²SCAN's do, so it probably exaggerates differences between layers. The slab's free faces can set its gap. The melt's height is fixed by an assumed volume for each oxide, which the added thickness mostly repeats.", "note": "This is one small glass. Its step scatters from glass to glass by 0.6 to 1.2 V, depending on the layer, so only the mean of many is a prediction. A state's shares are as the DFT code divides it among the atoms, and another division would give other shares.", "zero_of_the_shifts": "The blank only adds HfO₂ to HfO₂, which should shift nothing, yet its vacuum step lies 0.26 ± 0.05 V from that of the stack with no layer, for an unknown cause. So the zero of these shifts is unsure by about that much, and those from the blank were mostly more negative than the measured ones.", "threshold_shift_of_all_cells_V": {"mean": -1.167, "standard_error": 0.083, "cells": 125, "mean_from_the_stack_with_no_layer": -0.897}, "r2SCAN": {"vacuum_step_hafnia_less_silica_eV": -1.035, "slab_gap_eV": 3.987, "highest_filled_state_shares": {"Si": 0.01, "O": 0.91, "Hf": 0.02, "Na": 0.0, "La": 0.06}, "lowest_empty_state_shares": {"Si": 0.0, "O": 0.38, "Hf": 0.61, "Na": 0.0, "La": 0.01}, "threshold_shift_V": -0.491, "largest_force_left_eV_per_angstrom": 0.09, "dopants": {"La": {"effective_coordination_number": 4.6, "oxygen_bond_angstrom": 2.38, "share_of_its_oxygens_on_Si": 0.44, "share_of_its_oxygens_on_Hf": 0.78}, "Na": {"effective_coordination_number": 4.64, "oxygen_bond_angstrom": 2.404, "share_of_its_oxygens_on_Si": 0.8, "share_of_its_oxygens_on_Hf": 0.6}}, "Si_O_Si_bridges": 38, "oxygens_on_one_Si": 20, "O_O_bonds": 0}, "structure_from_the_learned_potentials": {"cell_angstrom": [10.5, 10.5, 29.0], "elements": "Si Si O O Si O Si O Si Si O O O O O O Si O O Si O O Si O O O O O Si O O O O Si O O Si Si O O Si O Si Si O O Si Si O O O O O O Si O O O O O O O Si O O Si O Si Si O O Si O O O Hf Hf O Hf Hf O Hf Hf O O O O O O Hf O O O O O O O O O Hf Hf O O O Hf Hf O O O Hf O O O O Hf O Hf O O Hf Hf O Hf Hf Hf Hf O O O O O Hf O Hf O O O O O Hf O O O Hf Na La Na Na O O O Na La O La O La O O O", "tags": "1010111100011110001000011011000000011001111000111010100111000110000100011122122211121221221112212221211211121222212111221211212111222211212111221111111111111111", "positions_angstrom": [[10.101, 2.704, 11.947], [3.743, 7.962, 6.254], [2.979, 5.584, 14.753], [6.683, 7.696, 8.149], [5.918, 9.835, 12.273], [1.251, 7.771, 9.613], [10.018, 2.766, 14.94], [2.681, 5.587, 9.281], [7.82, 4.75, 7.307], [2.595, 2.684, 7.583], [5.491, 1.182, 6.42], [10.473, 9.29, 14.716], [7.342, 5.747, 15.997], [4.915, 5.932, 12.96], [5.902, 9.996, 10.616], [7.615, 5.301, 8.825], [2.109, 6.927, 8.563], [10.08, 1.79, 8.42], [6.273, 6.571, 10.618], [6.416, 6.373, 9.033], [4.412, 10.348, 8.382], [3.906, 3.559, 7.902], [4.159, 0.345, 6.846], [0.22, 2.871, 13.471], [3.835, 7.566, 11.449], [9.396, 4.462, 7.143], [6.137, 2.694, 11.761], [4.171, 1.454, 10.509], [6.806, 7.455, 6.537], [1.114, 6.364, 7.431], [6.284, 1.548, 8.917], [2.072, 2.208, 9.019], [2.573, 7.153, 5.402], [4.028, 4.717, 9.023], [5.128, 5.672, 8.37], [0.653, 1.796, 11.034], [10.431, 8.758, 9.509], [6.64, 1.864, 7.351], [7.368, 5.939, 6.281], [9.988, 4.124, 11.232], [1.577, 9.472, 14.774], [8.806, 1.811, 12.07], [1.806, 9.158, 17.845], [9.496, 8.738, 6.609], [3.752, 9.564, 5.954], [1.523, 3.654, 6.91], [8.247, 5.135, 14.766], [0.736, 1.361, 9.48], [4.227, 4.055, 10.499], [0.493, 5.216, 5.214], [6.174, 8.25, 12.546], [6.892, 3.44, 7.074], [9.485, 4.26, 15.415], [9.544, 8.254, 8.17], [1.056, 6.641, 5.839], [9.621, 8.533, 10.853], [0.711, 10.227, 9.424], [2.134, 9.047, 16.271], [3.296, 7.754, 7.818], [2.926, 1.389, 6.693], [8.011, 1.134, 6.954], [2.227, 8.463, 13.683], [4.577, 2.739, 11.475], [10.473, 7.84, 5.657], [5.292, 7.533, 5.921], [9.605, 1.288, 6.926], [10.063, 10.273, 6.544], [5.212, 0.566, 9.629], [0.107, 3.94, 6.206], [7.954, 8.522, 6.067], [10.096, 2.412, 5.817], [5.308, 7.057, 11.858], [1.279, 6.02, 12.215], [7.09, 0.106, 13.025], [1.888, 4.015, 21.969], [8.608, 0.514, 23.351], [2.827, 6.679, 13.148], [4.607, 7.52, 21.776], [3.361, 0.516, 23.361], [6.022, 2.265, 22.25], [7.515, 8.974, 15.999], [9.905, 7.712, 19.652], [10.286, 0.556, 19.642], [9.859, 4.018, 21.765], [8.688, 9.486, 19.766], [9.858, 0.517, 21.769], [4.657, 2.269, 23.727], [5.789, 9.173, 20.116], [4.607, 0.52, 21.773], [0.775, 5.766, 22.251], [0.732, 2.309, 20.1], [4.637, 10.039, 15.579], [3.759, 2.765, 12.871], [9.856, 7.517, 21.766], [1.888, 7.518, 21.971], [6.018, 2.182, 20.077], [9.906, 2.268, 23.725], [7.466, 9.267, 23.775], [7.465, 5.762, 23.78], [5.829, 9.205, 16.817], [6.022, 9.266, 22.253], [7.334, 4.207, 13.835], [8.133, 4.113, 18.23], [2.215, 2.266, 23.786], [7.076, 5.674, 18.063], [7.064, 0.258, 19.671], [0.405, 2.118, 16.096], [2.216, 9.267, 23.785], [0.701, 9.297, 20.218], [3.36, 7.516, 23.363], [7.137, 0.516, 21.959], [4.607, 4.023, 21.775], [1.887, 0.516, 21.973], [5.487, 7.419, 17.846], [0.774, 2.266, 22.254], [5.819, 2.11, 14.828], [4.028, 1.049, 14.426], [5.937, 5.756, 19.963], [9.906, 9.262, 23.725], [8.611, 7.512, 23.352], [7.236, 2.116, 13.317], [7.464, 2.264, 23.774], [2.01, 2.274, 17.215], [4.478, 7.371, 19.579], [0.774, 9.265, 22.254], [1.647, 4.297, 19.562], [7.138, 4.016, 21.96], [3.4, 2.468, 15.912], [4.51, 10.42, 12.794], [8.554, 7.011, 18.383], [7.134, 7.514, 21.967], [3.36, 4.016, 23.362], [9.906, 5.763, 23.722], [8.61, 4.013, 23.35], [0.561, 5.927, 20.086], [0.437, 8.256, 17.953], [4.657, 5.767, 23.737], [3.072, 8.652, 18.762], [2.214, 5.767, 23.782], [4.854, 3.849, 19.508], [1.335, 4.054, 17.71], [8.649, 1.321, 18.818], [4.659, 9.268, 23.731], [6.02, 5.764, 22.258], [1.891, 4.132, 11.145], [9.331, 7.802, 16.026], [2.769, 9.621, 11.588], [9.281, 10.072, 12.796], [2.108, 0.447, 14.424], [1.467, 0.298, 18.183], [8.629, 1.912, 14.911], [3.318, 0.464, 19.943], [4.773, 4.407, 14.893], [3.202, 2.792, 19.081], [7.442, 2.406, 17.025], [6.237, 0.339, 17.879], [9.638, 6.298, 11.791], [3.379, 5.503, 19.57], [8.932, 6.406, 14.025], [5.527, 4.163, 17.669]]}, "structure_after_r2SCAN": {"cell_angstrom": [10.5, 10.5, 29.0], "elements": "Si Si O O Si O Si O Si Si O O O O O O Si O O Si O O Si O O O O O Si O O O O Si O O Si Si O O Si O Si Si O O Si Si O O O O O O Si O O O O O O O Si O O Si O Si Si O O Si O O O Hf Hf O Hf Hf O Hf Hf O O O O O O Hf O O O O O O O O O Hf Hf O O O Hf Hf O O O Hf O O O O Hf O Hf O O Hf Hf O Hf Hf Hf Hf O O O O O Hf O Hf O O O O O Hf O O O Hf Na La Na Na O O O Na La O La O La O O O", "tags": "1010111100011110001000011011000000011001111000111010100111000110000100011122122211121221221112212221211211121222212111221211212111222211212111221111111111111111", "positions_angstrom": [[10.041, 2.76, 11.827], [3.743, 7.962, 6.254], [2.972, 5.868, 14.761], [6.683, 7.696, 8.149], [5.91, 9.877, 12.269], [1.242, 7.768, 9.608], [9.918, 2.843, 14.836], [2.681, 5.589, 9.274], [7.82, 4.75, 7.307], [2.595, 2.684, 7.583], [5.491, 1.182, 6.42], [10.308, 9.518, 14.443], [7.195, 5.801, 15.8], [4.848, 5.99, 12.884], [5.906, 10.006, 10.609], [7.615, 5.301, 8.825], [2.109, 6.927, 8.563], [10.08, 1.79, 8.42], [6.271, 6.61, 10.611], [6.416, 6.373, 9.033], [4.412, 10.348, 8.382], [3.906, 3.559, 7.902], [4.159, 0.345, 6.846], [0.094, 3.022, 13.363], [3.828, 7.679, 11.376], [9.396, 4.462, 7.143], [6.084, 2.683, 11.678], [4.132, 1.44, 10.463], [6.806, 7.455, 6.537], [1.114, 6.364, 7.431], [6.284, 1.548, 8.917], [2.072, 2.208, 9.019], [2.573, 7.153, 5.402], [4.028, 4.717, 9.023], [5.128, 5.672, 8.37], [0.625, 1.779, 11.027], [10.438, 8.765, 9.491], [6.64, 1.864, 7.351], [7.368, 5.939, 6.281], [10.016, 4.141, 11.037], [1.415, 9.667, 14.507], [8.727, 1.901, 11.93], [1.638, 9.39, 17.597], [9.496, 8.738, 6.609], [3.752, 9.564, 5.954], [1.523, 3.654, 6.91], [8.207, 5.214, 14.642], [0.738, 1.361, 9.471], [4.224, 4.069, 10.479], [0.493, 5.216, 5.214], [6.14, 8.289, 12.557], [6.892, 3.44, 7.074], [9.357, 4.301, 15.393], [9.544, 8.254, 8.17], [1.056, 6.641, 5.839], [9.605, 8.55, 10.82], [0.726, 10.226, 9.404], [1.931, 9.296, 16.025], [3.296, 7.754, 7.818], [2.926, 1.389, 6.693], [8.011, 1.134, 6.954], [2.056, 8.583, 13.481], [4.533, 2.738, 11.404], [10.473, 7.84, 5.657], [5.292, 7.533, 5.921], [9.605, 1.288, 6.926], [10.063, 10.273, 6.544], [5.211, 0.566, 9.62], [0.107, 3.94, 6.206], [7.954, 8.522, 6.067], [10.096, 2.412, 5.817], [5.276, 7.127, 11.814], [1.286, 5.999, 12.182], [7.103, 0.149, 12.983], [1.711, 4.257, 21.731], [8.431, 0.756, 23.113], [2.781, 6.806, 13.068], [4.429, 7.762, 21.538], [3.184, 0.758, 23.123], [5.845, 2.508, 22.012], [7.211, 9.115, 15.807], [9.736, 7.946, 19.41], [10.138, 0.782, 19.415], [9.682, 4.26, 21.527], [8.529, 9.715, 19.538], [9.681, 0.759, 21.531], [4.48, 2.511, 23.489], [5.62, 9.417, 19.857], [4.43, 0.762, 21.535], [0.598, 6.008, 22.013], [0.57, 2.54, 19.867], [4.381, 10.265, 15.542], [3.646, 2.819, 12.746], [9.679, 7.759, 21.528], [1.71, 7.76, 21.733], [5.851, 2.432, 19.854], [9.728, 2.511, 23.487], [7.288, 9.509, 23.537], [7.288, 6.004, 23.542], [5.601, 9.432, 16.725], [5.845, 9.508, 22.015], [7.401, 4.283, 13.62], [7.931, 4.37, 18.184], [2.038, 2.508, 23.548], [6.915, 5.924, 17.877], [6.912, 0.5, 19.459], [0.352, 2.175, 15.934], [2.039, 9.509, 23.547], [0.538, 9.52, 19.99], [3.183, 7.758, 23.125], [6.96, 0.758, 21.721], [4.43, 4.266, 21.537], [1.71, 0.758, 21.735], [5.302, 7.582, 17.648], [0.597, 2.508, 22.016], [5.724, 2.28, 14.69], [3.888, 1.238, 14.282], [5.756, 5.985, 19.758], [9.729, 9.504, 23.487], [8.434, 7.754, 23.114], [7.186, 2.168, 13.236], [7.287, 2.506, 23.536], [1.915, 2.471, 17.065], [4.271, 7.562, 19.353], [0.596, 9.507, 22.016], [1.453, 4.53, 19.332], [6.96, 4.258, 21.722], [3.277, 2.666, 15.744], [4.516, 10.494, 12.779], [8.394, 7.256, 18.128], [6.957, 7.756, 21.729], [3.183, 4.258, 23.124], [9.729, 6.005, 23.484], [8.433, 4.255, 23.112], [0.386, 6.173, 19.844], [0.252, 8.518, 17.716], [4.48, 6.009, 23.499], [2.91, 8.865, 18.495], [2.037, 6.009, 23.544], [4.69, 4.082, 19.297], [1.163, 4.246, 17.489], [8.501, 1.552, 18.618], [4.482, 9.511, 23.493], [5.843, 6.006, 22.02], [1.928, 4.078, 11.23], [9.131, 8.096, 15.776], [2.761, 9.756, 11.513], [9.25, 10.17, 12.463], [1.99, 0.606, 14.081], [1.354, 0.515, 17.994], [8.549, 1.967, 14.826], [3.194, 0.677, 19.682], [4.731, 4.606, 14.885], [3.046, 3.017, 18.885], [7.333, 2.672, 16.875], [6.113, 0.612, 17.674], [9.656, 6.291, 11.699], [3.196, 5.724, 19.346], [8.95, 6.48, 13.953], [5.36, 4.399, 17.452]]}, "run_times": ["melt and quench of 2 cells with the learned potential PET-MAD, 64 runs (160 atoms): 2,275 to 6,032 s each on 4 vCPUs (AMD EPYC, Intel Xeon).", "r²SCAN relaxation, 125 runs (160 atoms): 146 to 963 s each on 16 vCPUs (AMD EPYC, Intel Xeon).", "HSE06 single point, 4 runs (160 atoms): 442 to 851 s each on 16 vCPUs (AMD EPYC, Intel Xeon)."]}